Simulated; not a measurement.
{"formula": "Tl2AgPu3O12", "space_group": "C2/m", "property": "effective masses", "method": {"name": "r²SCAN without spin–orbit coupling or phonons, as the bare bands' conductivity masses, averaged over each edge's carriers at 300 K", "program": "The DFT code and BoltzTraP2 26.3.1"}, "notes": ["A carrier's mass is the harmonic mean over directions.", "The distance to the next band is the least at one k-point, among the states within 0.1 eV of the edge.", "A density-of-states mass is that of one band with both spins which would hold as many carriers.", "The moments are held in their order, which a real crystal may have lost at 300 K. Another order, even of nearly the same energy, can halve or double a heavy mass.", "Values are capped at 50 mₑ. A heavier mass is only rough, and the interpolation's noise can make it far too light.", "In reality an actinide's 5f bands are much changed by spin–orbit coupling and by correlation, which are left out, so the figures for any edge that is made of them are only a rough guide.", "Coordinates of k are in the reciprocal axes of the conventional cell.", "The remaining notes are on the crystal's structure and ground state.", "A partly filled 5f shell has several states in r²SCAN, and a calculation can end in one that is up to 0.1 eV per atom above the lowest, with another gap and another ranking of the magnetic orders. An order of the 5f electrons can distort a crystal far more here than it really does: in our tests it strained a cubic one by 3.5%.", "r²SCAN puts the filled 5f levels of plutonium too high and the empty ones too low, so the real gap may be much wider than r²SCAN's, as it was by 1.5 to 2 eV in our tests of three dioxides.", "With spin–orbit coupling a gap in r²SCAN is usually too narrow, so it needn't be nearer the real one than the gap without.", "r²SCAN can choose the wrong magnetic order, or give one to a crystal that really has none."], "caution": "Some of these results are doubtful; see the notes after them.", "values": {"electron_mass_mₑ": 2.3, "electron_masses_by_direction_mₑ": {"at 25° from the normal to the ab plane": 1.4, "along b": 1.6, "at 2° from [10−1]": "over 50"}, "electron_density_of_states_mass_mₑ": 3.6, "effective_density_of_conduction_states_at_300_K_per_cm3": 1.7e+20, "conduction_bottom_at": "Γ", "distance_to_the_next_conduction_band_of_its_spin_eV": 0.09, "distance_to_the_conduction_bottom_of_the_other_spin_eV": 0.03, "hole_mass_mₑ": 4.3, "hole_masses_by_direction_mₑ": {"at 18° from [10−1]": 2.4, "at 14° from [101]": 6.6, "along b": 7.6}, "hole_density_of_states_mass_mₑ": 4.2, "effective_density_of_valence_states_at_300_K_per_cm3": 2.2e+20, "valence_top_at": "zone-boundary point k = (1, 0, 0)", "distance_to_the_next_valence_band_of_its_spin_eV": 0.41, "distance_to_the_valence_top_of_the_other_spin_eV": 0.03}, "structure": {"cell": {"a": 12.101, "b": 7.864, "c": 7.055, "beta": 116.33}, "sites": [["Tl", "4i", 0.3607, 0, 0.559], ["Ag", "2a", 0, 0, 0], ["Pu", "2c", 0, 0, 0.5], ["Pu", "4e", 0.25, 0.25, 0], ["O", "4i", 0.0937, 0, 0.3528], ["O", "4i", 0.2503, 0, 0.1092], ["O", "8j", 0.1114, 0.1921, 0.6928], ["O", "8j", 0.1358, 0.3033, 0.0854]], "relaxed_in": "r²SCAN", "starting_structure": "a calculated one from the Alexandria database"}, "ground_state": {"method": "r²SCAN", "program": "dft", "energy_above_hull_meV_per_atom": 111, "magnetic_order": "ferrimagnetic", "kind_of_order_is_decided_in_this_method": false}, "notes_on_the_results": {"notes": ["Electrons, whose edge lies at Γ: 1.44 mₑ at 25° from the normal to the ab plane, 1.60 along b and 11000 at 2° from [10−1], with a harmonic mean of 2.27. Their density-of-states mass, that of one band with both spins which would hold as many carriers as all their valleys do, is 3.62 mₑ. At the edge's own wavevector, the next band of its spin lies 0.19 eV higher. Among the states within 0.1 eV of the edge, that vertical distance falls to about 0.09 eV. The other spin's edge lies about 0.03 eV higher.", "The gap of these bands, 0.71 eV, is well under HSE06's, 1.80, so their edges may be other states than the real ones, or have other shapes.", "The remaining notes are on the crystal's structure and ground state.", "The crystal's relaxation began in space group R-3m with 18 atoms in the primitive cell, and didn't keep that symmetry.", "The ground state's moments on plutonium are the spins alone, without the orbital moments that spin–orbit coupling brings. The real moments on plutonium, and their order, may be quite different, or they may vanish.", "The magnetic order is undecided, since the lowest states are too close to rank with confidence."], "on_the_method": {"known_error": "We have no test on magnets or on bands as narrow as its holes', whose masses depend strongly on the functional, and whose real carriers often hop as small polarons."}}, "run_times": {"this_property": ["r²SCAN single point with band energies, 5 runs (18 atoms, 120 k-points, spin-polarised): from 51 s (bands at 55 k-points) to 3.6 min (bands at 295 k-points) on 16 vCPUs, summing to 9.8 min.", "BoltzTraP2, band interpolation and Boltzmann transport (18 atoms, 10 bands, 501 irreducible k-points): 6 s on 4 vCPUs (Intel Xeon).", "Together these used 2.6 vCPU-hours."]}}